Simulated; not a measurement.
{"formula": "HfC", "space_group": "Fm-3m", "property": "the elastic constants, and the bulk, shear and Young's moduli", "method": {"name": "small strains, starting from the crystal as relaxed in AM05", "program": "VASP 6.6.1", "run_in": "AM05", "as_run": ["VASP strained the relaxed crystal, in AM05."], "in_general": "The cell is strained slightly along each independent direction, its atoms are relaxed, and the elastic constants are read from the stresses, in the ground state's own method and magnetic order. The moduli are Hill's means for a dense polycrystal at 0 K. They say how a perfect crystal gives at first, and nothing of when it yields or breaks. Our DFT code, VASP or ABINIT gives the forces and stresses, and our own scripts fit the constants to them. Outside our DFT code they also relax the atoms, and they correct VASP's stress for its cutoff."}, "notes": ["VASP strained the relaxed crystal, in AM05."], "structure": {"cell": {"a": 4.606}, "sites": [["Hf", "4a", 0, 0, 0], ["C", "4b", 0.5, 0.5, 0.5]], "relaxed_in": "AM05", "starting_structure": "a calculated one from the Materials Project"}, "values": {"bulk_modulus_in_GPa": 255, "shear_modulus_in_GPa": 191, "Young's_modulus_in_GPa": 459}, "notes_on_the_results": {"notes": ["Elastic constants in GPa (atoms relaxed under strains of about 2%): C₁₁ = 552, C₁₂ = 107, C₄₄ = 173.", "A polycrystal, by Hill's mean: bulk modulus 255 GPa, shear modulus 191 GPa, Young's modulus 459 GPa, Poisson's ratio 0.20."]}, "run_times": {"this_calculation": ["The learned potential PET-OMat, finite-difference Hessian to precondition DFT's relaxation, 2 runs (2 atoms): 1 s each on 4 vCPUs (AMD EPYC).", "VASP, AM05 relaxation in a fixed cell for the elastic constants, 2 runs (2 atoms, 25×25×25 k-mesh, 1 step): 72 to 80 s each on 16 vCPUs (AMD EPYC).", "Together these used 41 vCPU-minutes."]}}